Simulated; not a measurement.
{"formula": "La2Pd4InSn", "space_group": "P-3m1", "property": "orbital make-up of the electronic states", "method": {"name": "r²SCAN, with Löwdin's projections of the states", "program": "our DFT code", "known_error": "In our tests on 61 crystals, our DFT code and VASP agreed within 0.05 eV on a centre and 1 point on a share nine times in ten, but another choice of orbitals often changes a share by 10 to 60% of itself, and typically moves a centre by 0.1 eV, or by 0.3 for an early metal's d and 0.7 for a metal's p."}, "notes": ["Our DFT code projects the states on free atoms' orbitals, made orthogonal by Löwdin's method, and our own script averages over energy, so counts and shares are approximate.", "A shell's centre is the mean energy of the middle 80% of its filled states, over all its element's atoms, and its marks are the means around their 10% and 90% points. Its count includes its share of the bonds, so a formally empty shell has one too.", "Energies are from the Fermi level, and states are counted down to −12 eV, or −17 for La 5d, In 5s, In 5p, Sn 5s and Sn 5p. A shell may have gaps between its marks, so its centre is a mean and needn't be a level. Weight in a distant band can pull a mark far out, and the centre too.", "Densities of states are of both spins, and are converged to about 5%, except beside narrow peaks and in dips. Those at the Fermi level are averaged over about 0.1 eV, so beside a steep edge they take in its tail.", "The rest of the states lies in shells that aren't named, such as most elements' outer s, or in no orbital, as between the atoms. Most metals' empty p shells aren't projected on, so their neighbours' counts and shares take in part of that weight.", "The d shell of La is wide enough to take in part of the neighbours' states, so its weight in the filled states and at the Fermi level can be too high.", "The f shell of La is empty in the free atom, so its count is mixed in from other states, and its weight in the filled states and at the Fermi level depends much on the projection.", "These states are calculated without spin–orbit coupling, which would split In 5p and Sn 5p."], "values": {"filled_shells": {"La 5d": {"electrons_per_atom": 2.0, "centre_eV": -2.49, "lower_mark_eV": -5.7, "upper_mark_eV": -0.4}, "La 4f": {"electrons_per_atom": 0.2, "centre_eV": -2.32, "lower_mark_eV": -4.1, "upper_mark_eV": -0.3}, "Pd 4d": {"electrons_per_atom": 9.3, "centre_eV": -3.16, "lower_mark_eV": -4.3, "upper_mark_eV": -2.1}, "In 5s": {"electrons_per_atom": 1.2, "centre_eV": -5.98, "lower_mark_eV": -7.2, "upper_mark_eV": -1.7}, "In 5p": {"electrons_per_atom": 2.0, "centre_eV": -2.6, "lower_mark_eV": -4.5, "upper_mark_eV": -0.4}, "Sn 5s": {"electrons_per_atom": 1.4, "centre_eV": -7.79, "lower_mark_eV": -8.6, "upper_mark_eV": -2.7}, "Sn 5p": {"electrons_per_atom": 2.8, "centre_eV": -2.72, "lower_mark_eV": -4.9, "upper_mark_eV": -0.3}}, "states_at_the_fermi_level_per_eV_per_atom": 0.52, "mean_states_per_eV_per_atom_in_ranges_from_the_fermi_level": {"−1.5 to 0 eV": 0.51, "−0.3 to 0 eV": 0.54, "0 to 0.3 eV": 0.56, "0 to 1.5 eV": 0.56}, "shares_at_the_fermi_level_percent": {"La 5d": 29, "Pd 4d": 21, "Sn 5p": 19, "In 5p": 15, "La 4f": 3, "In 5s": 1, "Sn 5s": 1, "the rest": 11}, "states_at_the_fermi_level_per_eV_per_atom_of_its_element": {"La 5d": 0.61, "La 4f": 0.068, "Pd 4d": 0.22, "In 5s": 0.045, "In 5p": 0.64, "Sn 5s": 0.026, "Sn 5p": 0.79}}, "structure": {"cell": {"a": 4.664, "c": 9.384}, "sites": [["La", "2d", "1/3", "2/3", 0.251], ["Pd", "2d", "1/3", "2/3", 0.5775], ["Pd", "2d", "1/3", "2/3", 0.9257], ["In", "1a", 0, 0, 0], ["Sn", "1b", 0, 0, 0.5]], "relaxed_in": "r²SCAN", "starting_structure": "a calculated one from the Open Quantum Materials Database"}, "ground_state": {"method": "r²SCAN", "program": "our DFT code", "energy_above_hull_meV_per_atom": 16, "magnetic_order": "none"}, "notes_on_the_results": {"notes": ["Within 1.5 eV of the Fermi level the density of states, per eV and atom and averaged over about 0.1 eV, is highest (0.87) at +0.80 eV. It stays above half of that from −1.08 to +1.08 eV. Within 1.5 eV of the Fermi level it is lowest (0.17) at the upper end of that range."]}, "run_times": {"this_property": ["Our DFT code, r²SCAN single point with density of states (8 atoms, 324 k-points, 1,792-point k-mesh for the density of states): 16 s on 16 vCPUs (AMD EPYC)."]}}